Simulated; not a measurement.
{"defect": "Zn in place of Hf", "place": "1.9 Å into the amorphous HfO₂ from interface 2, amorphous InGaZn₄O₇ over amorphous HfO₂", "stack": "amorphous HfO₂ on amorphous InGaZn₄O₇", "series": ["Zn on the Hf site of amorphous HfO₂ in a stack of amorphous HfO₂ on amorphous InGaZn₄O₇, by its depth at interface 2, amorphous InGaZn₄O₇ over amorphous HfO₂"], "model": "The clean cell has 263 atoms and is 11.0 × 11.0 Å in the plane. It repeats 14 Å of amorphous InGaZn₄O₇ and 12 Å of amorphous HfO₂, with no vacuum. The periodic stack has 14 Å of amorphous InGaZn₄O₇ and 12 Å of amorphous HfO₂, with two abrupt interfaces and no hydrogen. Both glasses were melted and quenched together, with walls to keep their cations from mixing, on the learned potential NEP89, and then annealed on the learned potential PET-MAD, while a restraint kept the layers from polarising along the normal. This one was chosen from 10 that r²SCAN relaxed, by their energies, gaps, built-in fields and odd coordinations. r²SCAN aged it by keeping whichever of 560 local disturbances lowered it, and relaxed its atoms and its period at a fixed area. It is one model of many possible local structures.", "method": "Plane-wave PAW DFT in our DFT code, with waves that fade out about a cutoff of 510 eV and end at 561, the one k-point (¼, ¼, ¼) and 0.01 eV of Gaussian smearing. The meta-GGA r²SCAN and the screened hybrid HSE06 each relaxed all the atoms, at a fixed lattice. The learned potential PET-MAD, which knows no charge, relaxed 46 starts near this site and proposed 17 forms. Rough neutral single points, and then the relaxed states' orbitals, suggested which charges could be stable with the Fermi level between about -0.2 and 4.1 eV on HSE06's scale below. No charge past ±4 was tried, nor past ±2 in a cell that differs from the clean one only by an O atom or an added H. r²SCAN relaxed the likeliest forms, and some that were built by rule, with the charge +4, +3, +2, 0, −1 or −2. In each charge that it held, it also relaxed any new form among the lowest two that another learned potential found from those forms and 32 or more distortions. That search had two rounds, whose starts and forms are counted together, repeats included. The second had more and other distortions, and handed up to twice as many forms to r²SCAN. HSE06 relaxed the lowest of them and further starts, with the charge 0, −1 or −2. Each charge's lowest state was then solved again, in every functional, with a free spin and a search for lower electronic states. A charge counts only if it stays at the defect. Its periodic images are removed by this study's own solution of Komsa and Pasquarello's model, with a Gaussian charge and a fitted dipole between layers of calculated permittivity, lined up at the far atoms. As a check, HSE06 relaxed each state again in a cell of twice the area, without that search. A layer's band edges are calculated apart, in the same functional on a k-mesh, and lined up by the potential at its inner atoms. They are the bulk material's, and lack a thin layer's confinement, though a monolayer's are those of the lone sheet. A crystal's have r²SCAN's shift from spin–orbit coupling, which nothing else has, and a glass's lie in the tails of its bands. No energy has vibrations or temperature.", "known_errors": "Against 10 measured levels of dangling bonds at Si and SiC under SiO₂, HSE06 was 0.58 eV off on average (28% of the gap). That failed our check, as it did no better between like cases than predicting no change. On Si its +1/0 levels were on average 0.31 eV too low (28%), and its 0/−1 levels 0.13 eV too high (12%). On SiC those of a C adatom over a second-layer C, which may not be the measured centre, were 2.01 eV too high (62%). Against 46 measured levels of main-group defects in bulk crystals, placed in the middle of such stacks' channels, HSE06 gave a value for 43, and was 0.13 eV off on average (7% of the gap). That missed our marks, but beat predicting no change between like cases. Against 24 measured levels of transition metals placed likewise, HSE06 was 0.18 eV off on average (13% of the gap). That passed our check. Against 9 measured levels in insulators, which are less surely assigned, HSE06 gave a value for 7, and was 0.54 eV off on average (8% of the insulator's calculated gap), mostly too low. That missed our marks, but beat predicting no change between like cases. Against 36 measured valence offsets at insulators, HSE06 was 0.73 eV off on average (36% of their size), mostly too low. That missed our marks, but beat predicting no change between like cases. HSE06's isotropic hyperfine couplings were a median of 22% from 9 measured ones. That missed our marks, but beat predicting no change between like cases. A 4×4 k-mesh moved r²SCAN's formation energies of seven defects by up to 0.03 eV (about 1%) in a stack on Si that is 12 Å wide, and a Si vacancy's by 0.18 eV (about 5%) in one of 11 Å. The search for forms had one round unless the method says two, and it can miss a lower one, above all in a glass. After one round, a harder search put some charge over 0.1 eV lower in r²SCAN in 18 of 70 random defects, by 0.55 eV on average (19% of those formation energies) and up to 1.3. After two, a third round did so in 8 of 50 others, by 0.47 eV on average (23% of those formation energies) and up to 1.0. A state with fewer than two unpaired electrons had our DFT code's light search for lower electronic states, and its standard one lowered none of 180 such states. In 139 defects, VASP's r²SCAN levels on the same structures differed by 0.02 eV on average (0.8% of the first layer's HSE06 gap).", "notes": ["In HSE06 these atoms have left their sites in the clean stack, by up to 2.0 Å: in charge −2, Zn264. The energies and levels of such a charge include that rearrangement.", "In HSE06's charge 0 the stack's own anions have bonded to each other (O202–O231), which takes two holes. A level that makes such a bond may be the stack's own, and the search reaches it beside only some defects.", "In HSE06's charge 0 the atoms that have moved or rebonded reach nearly or right across the cell, so that form may need its own periodic images. ", "In a cell of twice the area, charge −1 didn't stay at the defect or gave no result, so it may be bound only by the small cell.", "The defect may have further levels in its own layer's wider gap, since a charge whose orbital lies in the bands of amorphous InGaZn₄O₇ can't be kept on it here.", "At a level outside the gap of amorphous InGaZn₄O₇, one of the two charges would in time give its carrier to those bands. It stays at the defect here, since this thin cell's gap is wider or its own atoms hold it.", "In the cell of twice the area, the stack rearranged far from the defect in charge −2, so that gives no check."], "conventions": "Edges, levels and orbitals count from each functional's own valence edge of amorphous InGaZn₄O₇, where that layer comes nearest to the defect. A formation energy has the Fermi level there, and exchanges atoms with hcp Zn and hcp Hf. A solid element has its r²SCAN structure, a dense k-mesh, and no spin unless it's Cr, Mn, Fe, Co or Ni. A hybrid's energy for a metal is a doubtful zero, as the program often warned there of an unstable state, and its search lowered Co and Ni by 0.1 to 0.3 eV an atom. Atoms keep their numbers in the clean stack. The near atoms' places count from the defect's centre, with z across the layers. Each is at its periodic image nearest that, so a bond may cross the cell's edge. An IAO charge is an atom's charge in our DFT code's intrinsic atomic orbitals. A distortion includes any shift of whole layers against each other, which so small a cell can exaggerate.", "the_site_in_the_clean_stack_in_HSE06": {"atoms": [{"atom": "Hf147", "bonds_angstrom": ["O 2.085", "O 2.124", "O 2.131", "O 2.146", "O 2.206", "O 2.241", "O 2.322", "O 2.442"], "iao_charge": 1.51}]}, "band_edges_eV": {"HSE06": {"amorphous InGaZn₄O₇": {"valence": 0.0, "conduction": 2.47}, "amorphous HfO₂": {"valence": 0.04, "conduction": 5.59}}, "HISS": {"amorphous InGaZn₄O₇": {"valence": 0.0, "conduction": 3.4}, "amorphous HfO₂": {"valence": 0.01, "conduction": 6.37}}, "TASK": {"amorphous InGaZn₄O₇": {"valence": 0.0, "conduction": 2.25}, "amorphous HfO₂": {"valence": -0.15, "conduction": 5.17}}, "r²SCAN": {"amorphous InGaZn₄O₇": {"valence": 0.0, "conduction": 1.32}, "amorphous HfO₂": {"valence": -0.08, "conduction": 4.36}}}, "lowest held charges as the Fermi level rises through the gap of amorphous InGaZn₄O₇": {"HSE06": ["0", "−2"], "HISS": ["0", "−2"], "TASK": ["0", "−2"], "r²SCAN": ["0", "−2"]}, "charge_transition_levels": [{"charges": "0/−1", "eV": {"HSE06": 2.62, "HISS": 3.16, "TASK": 1.51, "r²SCAN": 1.45}, "against amorphous InGaZn₄O₇": {"over the conduction edge": ["HSE06", "r²SCAN"], "in the gap": ["HISS", "TASK"]}, "in_HSE06": {"both_charges_can_be_the_lowest": false, "note": "The two charges differ in their bonds, so the distortion and any relaxation energy include that rebonding, which may have a barrier.", "from the edges of amorphous InGaZn₄O₇, eV": {"over_valence": 2.62, "under_conduction": -0.15}, "from the edges of amorphous HfO₂, eV": {"over_valence": 2.59, "under_conduction": 2.97}}}, {"charges": "0/−2", "eV": {"HSE06": 1.9, "HISS": 2.33, "TASK": 0.92, "r²SCAN": 0.94}, "against amorphous InGaZn₄O₇": {"in the gap": ["HSE06", "HISS", "TASK", "r²SCAN"]}, "in_HSE06": {"both_charges_can_be_the_lowest": true, "note": "The two charges differ in their bonds, so the distortion and any relaxation energy include that rebonding, which may have a barrier.", "from the edges of amorphous InGaZn₄O₇, eV": {"over_valence": 1.9, "under_conduction": 0.57}, "from the edges of amorphous HfO₂, eV": {"over_valence": 1.86, "under_conduction": 3.69}}}, {"charges": "−1/−2", "eV": {"HSE06": 1.18, "HISS": 1.51, "TASK": 0.34, "r²SCAN": 0.44}, "against amorphous InGaZn₄O₇": {"in the gap": ["HSE06", "HISS", "TASK", "r²SCAN"]}, "in_HSE06": {"both_charges_can_be_the_lowest": false, "note": "The two charges differ in their bonds, so the distortion and any relaxation energy include that rebonding, which may have a barrier.", "from the edges of amorphous InGaZn₄O₇, eV": {"over_valence": 1.18, "under_conduction": 1.29}, "from the edges of amorphous HfO₂, eV": {"over_valence": 1.14, "under_conduction": 4.41}, "at the fixed atoms of charge −1": {"vertical_level_eV": 3.26, "relaxation_energy_eV": 2.08}}}], "U = E(q+1) + E(q−1) − 2E(q), in eV, by q": {"−1": {"HSE06": -1.44, "HISS": -1.65, "TASK": -1.18, "r²SCAN": -1.01}}, "charge_states": [{"charge": "0", "formation_energy_eV": {"HSE06": 8.51, "HISS": 9.01, "r²SCAN": 8.72}, "in_HSE06": {"net_spin_moment_mu_B": 0, "atoms": [{"atom": "Zn264", "bonds_angstrom": {"O224": 1.965, "O255": 1.978, "O242": 2.035, "O99": 2.089}, "bond_angles_degrees": [80.4, 99.1, 101.5, 105.4, 106.6, 151.6], "iao_charge": 1.51}, {"atom": "Zn30", "bonds_angstrom": {"O134": 1.876, "O226": 1.946, "O126": 2.039, "O263": 2.109}, "bond_angles_degrees": [81.3, 84.8, 102.7, 108.6, 120.6, 151.6], "iao_charge": 1.49, "iao_charge_in_the_clean_stack": 1.5}, {"atom": "O231", "bonds_angstrom": {"O202": 1.447, "Zn57": 2.087, "Hf173": 2.102}, "bond_angles_degrees": [72.6, 104.8, 126.9], "iao_charge": -0.55, "iao_charge_in_the_clean_stack": -1.08}, {"atom": "Zn54", "bonds_angstrom": {"O255": 1.923, "O206": 1.956, "O69": 1.976, "O99": 2.094}, "bond_angles_degrees": [81.5, 82.3, 91.6, 113.2, 122.0, 156.2], "iao_charge": 1.5, "iao_charge_in_the_clean_stack": 1.54}, {"atom": "O260", "bonds_angstrom": {"Zn57": 2.005, "Hf151": 2.117, "Hf177": 2.19, "Hf173": 2.284}, "bond_angles_degrees": [98.2, 98.4, 100.3, 101.1, 103.9, 146.3], "iao_charge": -0.95, "iao_charge_in_the_clean_stack": -1.07}, {"atom": "O70", "bonds_angstrom": {"Hf177": 2.036, "Hf151": 2.065, "Hf157": 2.461}, "bond_angles_degrees": [99.6, 105.4, 140.0], "iao_charge": -0.81, "iao_charge_in_the_clean_stack": -0.83}, {"atom": "Hf153", "bonds_angstrom": {"O115": 2.028, "O69": 2.034, "O194": 2.064, "O184": 2.14, "O200": 2.152, "O94": 2.325, "O224": 2.485}, "iao_charge": 1.53, "iao_charge_in_the_clean_stack": 1.52}, {"atom": "O119", "bonds_angstrom": {"Hf152": 2.018, "Hf165": 2.033, "Hf180": 2.099}, "bond_angles_degrees": [96.7, 127.0, 136.2], "iao_charge": -0.74, "iao_charge_in_the_clean_stack": -0.77}], "new_bonds_angstrom": {"Ga3–O67": 2.16, "In17–O99": 2.41, "Zn30–O263": 2.11, "O94–Hf153": 2.32, "O99–Zn264": 2.09, "O133–Hf144": 2.15, "Hf173–O260": 2.28, "O202–O231": 1.45, "O224–Zn264": 1.96, "O242–Zn264": 2.03, "O255–Zn264": 1.98}, "broken_bonds_angstrom": {"Zn30–O231": 2.92, "Zn54–O260": 3.34, "O70–Hf153": 3.03, "O119–Hf171": 3.19, "Hf144–O200": 3.09, "Hf144–O206": 2.93, "Hf164–O233": 2.88}, "largest_move_of_a_host_atom_angstrom": {"within 5 Å": 1.16, "beyond": 0.5}, "included_correction_for_periodic_images_eV": -0.01, "near_atoms_angstrom": {"Zn264": [0.0, 0.0, 0.0], "O224": [-0.21, -1.09, -1.62], "O255": [-1.83, 0.24, 0.71], "O242": [0.83, -1.21, 1.41], "O99": [0.24, 1.84, 0.96], "O94": [1.31, 0.93, -1.94], "Zn54": [-1.68, 2.07, 0.14], "O69": [-0.93, 2.26, -1.68], "O229": [2.66, -1.05, -0.87], "In17": [1.27, 0.48, 2.67], "Hf179": [1.92, -2.55, 0.33], "O202": [2.83, 0.94, 1.25], "Hf153": [-0.7, 0.84, -3.11], "Hf178": [1.65, -1.2, -2.7], "Hf151": [-3.4, -0.63, -0.03], "O108": [-0.23, -3.49, 0.02], "O211": [-2.73, -2.36, -0.89], "O70": [-3.4, 0.43, -1.81], "O184": [-1.93, -0.82, -3.67], "Hf173": [4.25, -0.24, 0.12], "O194": [0.73, -0.16, -4.22], "O206": [-3.18, 3.04, -0.65], "O263": [-3.94, -1.56, 1.85], "O231": [4.13, 0.91, 1.88], "O260": [-4.79, 0.91, 0.4], "O200": [0.2, 2.4, -4.28], "O115": [-2.21, 1.61, -4.23], "Hf177": [-4.75, 1.93, -1.54], "O126": [-3.11, -0.85, 4.42], "Hf157": [-3.69, 0.05, -4.23], "Hf152": [1.58, -5.26, -1.19], "Zn30": [-4.88, -0.55, 3.44], "Zn57": [-5.36, 2.33, 1.69], "Hf180": [3.87, 5.06, 0.74], "O226": [5.09, -2.2, 3.5], "O119": [3.56, 5.39, -1.31], "O134": [5.47, 1.02, 4.24], "Hf165": [4.7, 5.33, -2.99]}}, "higher_forms_without_the_electronic_search": {"HSE06": [{"eV_higher": 0.06, "net_spin_moment_mu_B": 0, "new_bonds_angstrom": {"Ga3–O67": 2.09, "In17–O231": 2.11, "Zn30–O263": 2.09, "Zn54–O70": 2.08, "Zn59–O122": 2.28, "Zn60–O74": 2.26, "O94–Hf153": 2.24, "O94–Zn264": 2.27, "O99–Hf151": 2.18, "O99–O255": 1.46, "O133–Hf144": 2.19, "O141–Hf177": 2.81, "Hf155–O202": 2.11, "Hf158–O200": 2.78, "Hf171–O202": 2.45, "Hf173–O260": 2.22, "O202–Zn264": 1.98, "O224–Zn264": 2.0, "O242–Zn264": 2.12, "O255–Zn264": 2.04}, "broken_bonds_angstrom": {"In17–O249": 2.66, "Zn30–O231": 3.34, "Zn54–O255": 2.56, "Zn54–O260": 3.07, "Zn60–O223": 2.48, "O70–Hf153": 3.02, "O70–Hf157": 2.97, "O75–Hf165": 3.07, "O99–Hf155": 4.41, "O119–Hf171": 3.6, "Hf144–O200": 3.31, "Hf164–O233": 2.94, "Hf173–O202": 3.73}}], "r²SCAN": [{"eV_higher": 0.09, "net_spin_moment_mu_B": 0, "new_bonds_angstrom": {"In17–O231": 2.18, "Zn30–O263": 2.06, "Zn54–O70": 2.15, "O94–Hf153": 2.3, "O99–Hf151": 2.17, "O99–O255": 1.49, "O133–Hf144": 2.18, "O141–Hf177": 2.81, "Hf155–O202": 2.04, "Hf173–O260": 2.21, "O202–Zn264": 1.93, "O224–Zn264": 1.97, "O242–Zn264": 2.12, "O255–Zn264": 2.06}, "broken_bonds_angstrom": {"Zn30–O231": 3.45, "Zn54–O255": 2.6, "Zn54–O260": 3.16, "O70–Hf153": 3.03, "O70–Hf157": 2.98, "O99–Hf155": 4.35, "O119–Hf171": 3.27, "Hf144–O200": 3.29, "Hf164–O233": 2.83, "Hf173–O202": 4.05}}, {"eV_higher": 0.62, "net_spin_moment_mu_B": 0, "new_bonds_angstrom": {"In17–O231": 2.18, "O69–O94": 1.47, "O82–Hf152": 2.69, "O94–Hf153": 2.28, "O94–Zn264": 2.21, "O99–Zn264": 2.11, "O133–Hf144": 2.2, "Hf171–O202": 2.1, "O202–Zn264": 2.11, "O242–Zn264": 2.05, "O255–Zn264": 1.9}, "broken_bonds_angstrom": {"In17–O249": 3.8, "Zn23–O215": 2.5, "O75–Hf165": 3.11, "O94–Hf178": 3.34, "O119–Hf171": 3.22, "Hf144–O200": 3.27}}, {"eV_higher": 1.05, "net_spin_moment_mu_B": 0, "new_bonds_angstrom": {"In17–O231": 2.14, "O82–Hf152": 2.66, "O94–Hf153": 2.34, "O94–O224": 1.48, "O99–Zn264": 2.02, "O133–Hf144": 2.27, "Hf171–O202": 2.11, "O202–Zn264": 2.13, "O224–Zn264": 2.18, "O242–Zn264": 1.99, "O255–Zn264": 1.92}, "broken_bonds_angstrom": {"In17–O249": 3.77, "Zn54–O260": 2.76, "O75–Hf165": 3.13, "O119–Hf171": 3.44, "Hf144–O200": 3.27, "Hf146–O224": 3.43}}, {"eV_higher": 1.09, "net_spin_moment_mu_B": 0, "new_bonds_angstrom": {"In17–O231": 2.08, "Zn30–O263": 2.07, "Zn60–O74": 2.17, "O94–Hf153": 2.2, "O133–Hf144": 2.16, "Hf155–O202": 2.22, "Hf171–O202": 2.38, "Hf173–O260": 2.32, "O202–Zn264": 1.98, "O224–Zn264": 2.0, "O242–Zn264": 2.11, "O255–Zn264": 1.95}, "broken_bonds_angstrom": {"In17–O249": 3.49, "Zn30–O231": 3.0, "Zn54–O260": 3.19, "Zn60–O223": 2.63, "O70–Hf153": 2.94, "O119–Hf171": 3.44, "Hf144–O200": 3.15, "Hf164–O233": 2.84, "Hf173–O202": 3.57}}, {"eV_higher": 1.09, "net_spin_moment_mu_B": 2, "new_bonds_angstrom": {"In17–O99": 2.33, "Zn30–O263": 2.24, "O82–Hf152": 2.72, "O94–Hf153": 2.38, "O94–Zn264": 2.05, "O133–Hf144": 2.22, "Hf171–O202": 2.38, "O224–Zn264": 2.0, "O242–Zn264": 2.01, "O255–Zn264": 1.93}, "broken_bonds_angstrom": {"Zn54–O260": 2.63, "O75–Hf165": 3.03, "O119–Hf171": 3.33, "Hf144–O200": 3.25}}]}}, {"charge": "−1", "formation_energy_eV": {"HSE06": 11.13, "HISS": 12.17, "r²SCAN": 10.17}, "in_HSE06": {"net_spin_moment_mu_B": 1, "atoms": [{"atom": "Zn264", "bonds_angstrom": {"O255": 1.978, "O224": 1.991, "O242": 2.037, "O99": 2.113}, "bond_angles_degrees": [79.6, 101.4, 101.9, 102.3, 105.8, 151.5], "iao_charge": 1.51}, {"atom": "O202", "bonds_angstrom": {"In17": 2.096, "Hf173": 2.097}, "bond_angles_degrees": [133.7], "iao_charge": -0.6, "iao_charge_in_the_clean_stack": -0.82}, {"atom": "O231", "bonds_angstrom": {"Zn57": 1.967, "Zn30": 2.05, "Hf173": 2.065}, "bond_angles_degrees": [103.4, 105.3, 121.7], "iao_charge": -0.94, "iao_charge_in_the_clean_stack": -1.08}, {"atom": "Zn54", "bonds_angstrom": {"O255": 1.918, "O206": 1.973, "O69": 1.985, "O99": 2.045}, "bond_angles_degrees": [79.4, 82.8, 91.6, 111.2, 125.5, 151.7], "iao_charge": 1.5, "iao_charge_in_the_clean_stack": 1.54}, {"atom": "O260", "bonds_angstrom": {"Zn57": 2.062, "Hf151": 2.081, "Hf177": 2.084, "Hf173": 2.351}, "bond_angles_degrees": [93.0, 99.6, 101.0, 103.1, 108.7, 142.8], "iao_charge": -0.91, "iao_charge_in_the_clean_stack": -1.07}, {"atom": "O70", "bonds_angstrom": {"Hf177": 2.054, "Hf151": 2.119, "Hf157": 2.349}, "bond_angles_degrees": [100.6, 102.8, 139.2], "iao_charge": -0.82, "iao_charge_in_the_clean_stack": -0.83}, {"atom": "Hf153", "bonds_angstrom": {"O69": 2.018, "O115": 2.033, "O194": 2.065, "O184": 2.137, "O200": 2.172, "O94": 2.341, "O224": 2.469}, "iao_charge": 1.53, "iao_charge_in_the_clean_stack": 1.52}, {"atom": "O119", "bonds_angstrom": {"Hf152": 2.024, "Hf165": 2.027, "Hf180": 2.102}, "bond_angles_degrees": [96.6, 127.0, 136.3], "iao_charge": -0.74, "iao_charge_in_the_clean_stack": -0.77}], "new_bonds_angstrom": {"O94–Hf153": 2.34, "O99–Zn264": 2.11, "O133–Hf144": 2.18, "Hf173–O260": 2.35, "O224–Zn264": 1.99, "O242–Zn264": 2.04, "O255–Zn264": 1.98}, "broken_bonds_angstrom": {"Zn54–O260": 3.22, "O70–Hf153": 2.92, "O119–Hf171": 3.2, "Hf144–O200": 3.19, "Hf164–O233": 2.86}, "largest_move_of_a_host_atom_angstrom": {"within 5 Å": 1.02, "beyond": 0.55}, "hirshfeld_spins": {"O202": 0.6, "O231": 0.31}, "hyperfine_couplings_MHz": [{"atom": "O202", "isotope": "O-17", "isotropic": -62.4, "principal_values": [-265.7, 38.3, 40.2]}, {"atom": "O231", "isotope": "O-17", "isotropic": -88.0, "principal_values": [-198.4, -33.8, -31.8]}, {"atom": "O99", "isotope": "O-17", "isotropic": -5.8, "principal_values": [-13.1, -2.3, -2.1]}, {"atom": "Zn30", "isotope": "Zn-67", "isotropic": 3.3, "principal_values": [-0.2, 1.4, 8.7]}], "included_correction_for_periodic_images_eV": 0.02, "near_atoms_angstrom": {"Zn264": [0.05, 0.02, -0.01], "O255": [-1.8, 0.24, 0.64], "O224": [-0.2, -1.11, -1.63], "O242": [0.85, -1.22, 1.41], "O99": [0.2, 1.9, 0.95], "O94": [1.32, 0.9, -1.93], "Zn54": [-1.66, 2.07, 0.12], "O69": [-0.89, 2.24, -1.71], "In17": [1.4, 0.48, 2.65], "O229": [2.69, -1.08, -0.89], "O202": [2.75, 0.92, 1.11], "Hf179": [1.94, -2.55, 0.31], "Hf153": [-0.69, 0.8, -3.11], "Hf178": [1.67, -1.22, -2.69], "Hf151": [-3.38, -0.62, -0.09], "O108": [-0.23, -3.47, 0.04], "O211": [-2.73, -2.36, -0.96], "O70": [-3.34, 0.44, -1.93], "O184": [-1.91, -0.85, -3.7], "Hf173": [4.27, -0.17, 0.16], "O194": [0.74, -0.19, -4.22], "O206": [-3.07, 3.12, -0.78], "O260": [-4.68, 0.97, 0.23], "O200": [0.22, 2.35, -4.32], "O115": [-2.18, 1.59, -4.25], "O231": [4.68, 0.62, 2.03], "Hf177": [-4.7, 1.95, -1.61], "Hf157": [-3.67, 0.04, -4.22], "Hf152": [1.57, -5.3, -1.18], "Zn57": [-5.33, 2.29, 1.68], "Zn30": [-5.12, -0.37, 3.37], "Hf180": [3.89, 5.05, 0.75], "O119": [3.57, 5.39, -1.3], "Hf165": [4.7, 5.33, -2.99]}}}, {"charge": "−2", "formation_energy_eV": {"HSE06": 12.31, "HISS": 13.68, "r²SCAN": 10.6}, "in_HSE06": {"net_spin_moment_mu_B": 0, "atoms": [{"atom": "Zn264", "bonds_angstrom": {"O255": 1.824, "O224": 1.949, "O242": 1.967, "O108": 2.081}, "bond_angles_degrees": [82.0, 87.5, 110.9, 117.7, 119.3, 135.4], "iao_charge": 1.51}, {"atom": "Zn54", "bonds_angstrom": {"O99": 1.917, "O255": 1.952, "O69": 1.961, "O260": 2.084}, "bond_angles_degrees": [81.7, 93.6, 100.4, 109.6, 123.4, 146.8], "iao_charge": 1.51, "iao_charge_in_the_clean_stack": 1.54}, {"atom": "O206", "bonds_angstrom": {"Hf160": 2.004, "Hf144": 2.046, "Hf177": 2.152}, "bond_angles_degrees": [101.5, 109.7, 148.3], "iao_charge": -0.75, "iao_charge_in_the_clean_stack": -0.89}, {"atom": "O70", "bonds_angstrom": {"Hf177": 2.047, "Hf151": 2.148, "Hf157": 2.288}, "bond_angles_degrees": [100.9, 102.1, 148.9], "iao_charge": -0.82, "iao_charge_in_the_clean_stack": -0.83}, {"atom": "Hf153", "bonds_angstrom": {"O69": 2.035, "O115": 2.064, "O194": 2.083, "O184": 2.15, "O200": 2.157, "O94": 2.28, "O224": 2.413}, "iao_charge": 1.55, "iao_charge_in_the_clean_stack": 1.52}, {"atom": "O75", "bonds_angstrom": {"Hf171": 2.044, "Hf163": 2.122, "Hf159": 2.125}, "bond_angles_degrees": [105.4, 108.3, 121.0], "iao_charge": -0.79, "iao_charge_in_the_clean_stack": -0.8}, {"atom": "Hf165", "bonds_angstrom": {"O227": 1.993, "O112": 2.038, "O119": 2.045, "O96": 2.087, "O114": 2.172, "O82": 2.188}, "iao_charge": 1.53, "iao_charge_in_the_clean_stack": 1.54}, {"atom": "O119", "bonds_angstrom": {"Hf152": 2.02, "Hf165": 2.045, "Hf180": 2.068}, "bond_angles_degrees": [98.5, 123.8, 135.5], "iao_charge": -0.74, "iao_charge_in_the_clean_stack": -0.77}], "new_bonds_angstrom": {"In17–O99": 2.24, "O94–Hf153": 2.28, "O108–Zn264": 2.08, "O133–Hf144": 2.3, "Hf151–O231": 2.32, "O224–Zn264": 1.95, "O242–Zn264": 1.97, "O255–Zn264": 1.82}, "broken_bonds_angstrom": {"Zn54–O206": 2.88, "O70–Hf153": 3.13, "O75–Hf165": 3.06, "O119–Hf171": 3.36, "Hf144–O200": 3.22, "Hf164–O233": 2.92}, "largest_move_of_a_host_atom_angstrom": {"within 5 Å": 0.61, "beyond": 0.64}, "included_correction_for_periodic_images_eV": 0.09, "near_atoms_angstrom": {"Zn264": [-0.58, -1.19, 0.23], "O224": [-0.21, -1.14, -1.68], "O255": [-1.85, -0.06, 0.89], "O242": [0.91, -1.37, 1.5], "Zn54": [-1.58, 1.77, 0.25], "O99": [0.01, 2.02, 1.29], "O94": [1.4, 0.89, -2.03], "In17": [1.24, 0.56, 2.46], "O69": [-0.9, 2.19, -1.54], "O202": [2.74, 0.93, 1.1], "O229": [2.7, -1.21, -0.95], "Hf153": [-0.65, 0.82, -3.03], "O108": [-0.36, -3.26, 0.12], "Hf179": [1.96, -2.65, 0.29], "Hf178": [1.63, -1.25, -2.7], "O211": [-2.73, -2.17, -1.01], "Hf151": [-3.62, -0.43, 0.08], "Hf171": [2.58, 2.32, -1.58], "O70": [-3.53, 0.4, -1.9], "O260": [-3.66, 1.75, 0.22], "O184": [-1.9, -0.79, -3.71], "O194": [0.71, -0.21, -4.23], "Hf144": [-1.11, 4.15, -1.95], "O200": [0.21, 2.36, -4.27], "O206": [-3.01, 3.58, -1.47], "O115": [-2.19, 1.66, -4.1], "Hf177": [-4.6, 2.14, -1.69], "O75": [3.36, 2.73, -3.42], "Hf157": [-3.67, 0.09, -4.16], "Hf152": [1.54, -5.42, -1.22], "Hf159": [1.84, 3.58, -4.63], "Hf163": [4.22, 1.19, -4.6], "Hf180": [3.88, 5.04, 0.73], "Hf160": [-3.96, 5.08, -0.55], "O112": [4.74, -3.51, -2.78], "O119": [3.56, -5.48, -1.25], "O227": [-5.5, 3.94, -1.99], "O114": [-4.26, -5.03, -2.53], "O82": [2.73, 5.48, -3.98], "Hf165": [4.67, 5.46, -2.97], "O96": [-5.37, 5.4, -4.82]}}, "higher_forms_without_the_electronic_search": {"HSE06": [{"eV_higher": 0.04, "net_spin_moment_mu_B": 0, "new_bonds_angstrom": {"In17–O99": 2.37, "Zn59–O122": 2.28, "O82–Hf152": 2.71, "O94–Hf153": 2.28, "O94–Zn264": 2.12, "O133–Hf144": 2.3, "Hf158–O200": 2.82, "Hf171–O202": 2.26, "O224–Zn264": 2.04, "O242–Zn264": 2.12, "O255–Zn264": 1.94}, "broken_bonds_angstrom": {"O70–Hf153": 2.88, "O75–Hf165": 3.08, "O119–Hf171": 3.47, "Hf144–O200": 3.27, "Hf164–O233": 2.88}}], "r²SCAN": [{"eV_higher": 0.14, "net_spin_moment_mu_B": 0, "new_bonds_angstrom": {"In17–O99": 2.41, "O94–Hf153": 2.34, "O99–Zn264": 2.16, "O133–Hf144": 2.28, "Hf151–O231": 2.35, "O224–Zn264": 1.95, "O242–Zn264": 2.02, "O255–Zn264": 1.91}, "broken_bonds_angstrom": {"Zn54–O206": 2.76, "O70–Hf153": 3.13, "O75–Hf165": 2.99, "O119–Hf171": 3.22, "Hf144–O200": 3.2}}]}}], "to_add_to_HSE06's_formation_energies_eV": {"with Hf from amorphous HfO₂ that is in equilibrium with the element O": -10.39}, "charges_tried_and_not_held": {"r²SCAN": {"+4": "a hole lay in the stack's own filled states, wholly or in part", "+3": "the charge or a change of bonds went elsewhere in the stack", "+2": "a hole lay in the stack's own filled states, wholly or in part"}}, "agreement_of_the_functionals": {"formation_energies_of_one_sign": "3 of 3"}, "run_times": ["r²SCAN relaxation in our DFT code, 26 runs (263 atoms): 108 to 4,844 s each on 16 vCPUs (AMD EPYC, Intel Xeon, Intel Xeon 6975P-C, Intel Xeon Platinum 8488C).", "search of the defect's forms with the learned potential PET-MAD, 2 runs (263 atoms): 290 to 458 s each on 16 vCPUs (AMD EPYC, Intel Xeon).", "r²SCAN single point with a search for lower states in our DFT code, 4 runs (263 atoms): 173 to 286 s each on 32 vCPUs (AMD EPYC).", "r²SCAN rough single points on the proposed forms in our DFT code, 5 runs (263 atoms): 84 to 680 s each on 16 vCPUs (AMD EPYC, Intel Xeon).", "relaxations with a learned potential, and not DFT, 3 runs (263 atoms): 8 to 16 s each on one shared H100.", "HSE06 relaxation in our DFT code, 2 runs (263 to 526 atoms): 42 to 44 s each on one H200.", "HSE06 single point with a search for lower states in our DFT code, 4 runs (263 atoms): 1,211 to 4,645 s each on 32 vCPUs (AMD EPYC, Intel Xeon).", "HSE06 relaxation in our DFT code, 5 runs (263 atoms): 432 to 1,389 s each on 32 vCPUs (AMD EPYC, Intel Xeon).", "HISS single point with a search for lower states in our DFT code, 3 runs (263 atoms): 108 to 110 s each on one H100.", "HISS single point with a search for lower states in our DFT code (263 atoms): 1,617 s on 32 vCPUs (AMD EPYC).", "TASK single point with a search for lower states in our DFT code, 3 runs (263 atoms): 19 to 22 s each on one H100.", "TASK single point with a search for lower states in our DFT code (263 atoms): 174 s on 32 vCPUs (AMD EPYC).", "HSE06 single point with a search for lower states in our DFT code (263 atoms): 172 s on one H100.", "r²SCAN relaxation in our DFT code (263 atoms): 22 s on one H100.", "HSE06 relaxation in our DFT code, 3 runs (526 atoms): 99 to 274 s each on one H100."]}